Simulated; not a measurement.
{"series": "Films of LiZn (space group Fd-3m) with diffuse faces", "what_changes": "the face and the current's direction", "about": "These values are gathered from the members' own records, and the series may have further members that aren't given here. A pair of members is compared in the methods that have both. The methods disagree on it if two put it in opposite orders, each by more than any stated margin, and it's otherwise too close to tell if one is within that margin. Signs are counted likewise. A percentage is null where the mean size is within the margin. Agreement between methods doesn't show that they're right.", "quantities": [{"quantity": "the resistivity at 10 nm and 295 K, in µΩ cm", "methods_and_checks": ["Plane-wave PAW DFT, on perfect crystals, each at its functional's own 0 K lattice. Each film or square line is a flawless single crystal at 295 K, with the bulk's bands, and with walls that are assumed to scatter every electron diffusely. Grain boundaries, liners, surface states and confinement are left out, so the narrowest widths only show that model's limit. It's solved in the relaxation-time approximation, in which each state takes the transport time of the nearest patch of the Fermi surface in the bulk's full Boltzmann solution for scattering by phonons. A mean is over 192 evenly spread orientations, as for long grains in series. This model passed its lab check on elemental metals' films. With diffuse faces the main method differed from 16 measured rises in resistivity of thin single-crystal films, of 6 elemental metals and nearly all from one laboratory, by 39% on average (12 too low), where our limit for passing is 50%, and gave about half of the one magnet's. It differed from 12 less certain values by a factor of 1.5 on average. An earlier study of this model missed a stricter limit on more films. Lines are unchecked. No compound has a firm check. The indices count a conventional cell whose a, b and c are 6.10, 6.10 and 6.10 Å."], "members": [{"member": "(001), with the current along [110]", "r²SCAN": 11.7, "PBEsol": 11.4, "RPBE": 13.5}, {"member": "(001), with the current at right angles to [110]", "r²SCAN": 11.7, "PBEsol": 11.4, "RPBE": 13.5}, {"member": "(110), with the current along [1-10]", "r²SCAN": 10.7, "PBEsol": 10.4, "RPBE": 12.6}, {"member": "(110), with the current at right angles to [1-10]", "r²SCAN": 11.0, "PBEsol": 10.8, "RPBE": 12.8}, {"member": "(111), with the current along [10-1]", "r²SCAN": 11.5, "PBEsol": 11.2, "RPBE": 13.4}, {"member": "(111), with the current at right angles to [10-1]", "r²SCAN": 11.5, "PBEsol": 11.2, "RPBE": 13.4}], "agreement": {"margin": 0.1, "all methods": {"on_each_member's_sign": {"agree": 6, "disagree": 0}, "on_each_pair's_order": {"agree": 9, "disagree": 0, "too_close_to_tell": 6}}, "PBEsol against r²SCAN": {"on_each_member's_sign": {"agree": 6, "disagree": 0}, "on_each_pair's_order": {"agree": 13, "disagree": 0, "too_close_to_tell": 2}, "mean_difference": -0.283, "mean_absolute_difference_as_percent_of_the_mean_size": 2.5, "mean_absolute_difference_in_changes_between_members_as_percent_of_their_mean_size": 7.0}, "RPBE against r²SCAN": {"on_each_member's_sign": {"agree": 6, "disagree": 0}, "on_each_pair's_order": {"agree": 9, "disagree": 0, "too_close_to_tell": 6}, "mean_difference": 1.85, "mean_absolute_difference_as_percent_of_the_mean_size": 16.3, "mean_absolute_difference_in_changes_between_members_as_percent_of_their_mean_size": 12.7}}}]}